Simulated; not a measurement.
{"material": "amorphous SiO₂/largely crystalline HfO₂ with an oxide layer of 75% Ag and 25% B", "family": "dipole layers between amorphous silica and largely crystalline hafnia", "design": {"dopant": "B", "codopant": "Ag", "share": 75}, "added_cations_1e14_per_cm2": {"Ag": 5.44, "B": 1.81}, "method": "Learned potentials made this structure. NEP89 quenched the two films, and PET-MAD relaxed them, and then, with every mass set to 25 u, melted the middle of the stack at 5000 K, held it at 3200 K for 4.5 ps, cooled it to 1400 K in 9 ps and then to 100 K, and relaxed it. r²SCAN at 500 eV (PAW, Γ point, dipole correction) then relaxed it for up to 12 steps, towards 0.12 eV/Å. Atoms tagged 0 stayed where the potentials put them, and those tagged 2 moved as one body. The undoped stacks' and crystalline oxides' values were calculated beforehand in the DFT code, with the same PAW files. A threshold shift is the vacuum step of a blank, which is the same stack with a layer of HfO₂, less this stack's.", "check_against_measurements": "This method missed its check: for six elements, differences between mean shifts were 0.32 V off, where 0.25 was allowed and predicting no change gives 0.44. That supports a large change's direction, and not its size. The other quantities are unchecked. No measured shift was compared for Ag. No measured shift was compared for B.", "limits": "There is no silicon channel, gate metal or fixed charge, and the layer was put at the interface by hand. The potentials have no explicit long-range electrostatics. PET-MAD's energies favour large dipoles more than r²SCAN's do, so it probably exaggerates differences between layers. The slab's free faces can set its gap. The melt's height is fixed by an assumed volume for each oxide, which the added thickness mostly repeats.", "note": "This is one small glass. Its step scatters from glass to glass by 0.6 to 1.2 V, depending on the layer, so only the mean of many is a prediction. A state's shares are as the DFT code divides it among the atoms, and another division would give other shares.", "zero_of_the_shifts": "The blank only adds HfO₂ to HfO₂, which should shift nothing, yet its vacuum step lies 0.26 ± 0.05 V from that of the stack with no layer, for an unknown cause. So the zero of these shifts is unsure by about that much, and those from the blank were mostly more negative than the measured ones.", "threshold_shift_of_all_cells_V": {"mean": -0.777, "standard_error": 0.094, "cells": 124, "mean_from_the_stack_with_no_layer": -0.51}, "r2SCAN": {"vacuum_step_hafnia_less_silica_eV": -0.213, "slab_gap_eV": 2.122, "highest_filled_state_shares": {"O": 0.45, "Si": 0.01, "Hf": 0.02, "B": 0.01, "Ag": 0.52}, "lowest_empty_state_shares": {"O": 0.38, "Si": 0.01, "Hf": 0.03, "B": 0.01, "Ag": 0.57}, "threshold_shift_V": -0.583, "largest_force_left_eV_per_angstrom": 0.156, "dopants": {"Ag": {"effective_coordination_number": 3.34, "oxygen_bond_angstrom": 2.368, "share_of_its_oxygens_on_Si": 0.25, "share_of_its_oxygens_on_Hf": 0.69}, "B": {"effective_coordination_number": 2.93, "oxygen_bond_angstrom": 1.377, "share_of_its_oxygens_on_Si": 0.0, "share_of_its_oxygens_on_Hf": 0.83}}, "Si_O_Si_bridges": 47, "oxygens_on_one_Si": 2, "O_O_bonds": 0}, "structure_from_the_learned_potentials": {"cell_angstrom": [10.5, 10.5, 29.0], "elements": "O Si O O Si O O O Si O O O Si Si O O Si O O Si Si Si O O O O O O O Si Si O O Si O Si Si O Si O O O O O O O Si O O Si O Si O Si O Si O O O Si O O O Si O O Si Si O O O O O O Hf O O Hf O Hf O Hf O O Hf O O O O O O Hf O O Hf Hf O O Hf O Hf O O O O O O Hf Hf Hf O Hf O Hf Hf O Hf O O O O Hf O O O Hf Hf O O Hf O O O Hf O O Hf O O O Hf O O O O B B O Ag Ag Ag Ag O Ag Ag O O O", "tags": "11101001111001111000000001101101110011010000100011111010011010010000101122212222121121212211212111112211211111222112112211221221122212111222122111111111111111", "positions_angstrom": [[1.189, 8.437, 12.971], [8.744, 10.211, 11.887], [5.976, 6.178, 9.33], [5.727, 4.44, 7.542], [4.342, 8.114, 11.832], [9.86, 3.636, 6.142], [4.069, 10.345, 7.881], [7.678, 7.755, 10.727], [0.666, 1.564, 11.972], [6.918, 3.936, 9.925], [5.783, 8.008, 12.541], [3.89, 1.062, 5.538], [5.192, 7.603, 6.326], [6.217, 1.342, 11.137], [0.966, 4.705, 10.156], [3.244, 5.745, 9.355], [1.644, 6.019, 9.462], [2.062, 2.992, 5.891], [9.553, 6.292, 6.3], [6.739, 4.906, 8.699], [4.602, 10.347, 6.335], [10.162, 10.208, 6.768], [0.714, 2.523, 8.078], [4.682, 3.587, 5.454], [3.867, 2.398, 7.797], [8.324, 9.063, 12.951], [2.136, 1.058, 12.536], [0.279, 1.008, 5.971], [8.977, 2.307, 9.656], [8.486, 8.625, 9.606], [3.622, 2.554, 6.177], [1.408, 7.267, 10.491], [4.883, 1.386, 12.097], [7.397, 7.814, 12.342], [6.201, 0.14, 6.503], [4.479, 6.776, 9.17], [1.615, 7.16, 12.116], [0.738, 1.358, 10.393], [4.22, 1.172, 8.823], [3.26, 0.909, 10.117], [7.399, 4.626, 5.566], [4.439, 8.884, 5.628], [8.222, 4.952, 8.013], [5.248, 6.187, 5.531], [5.682, 1.392, 9.59], [1.017, 6.368, 8.007], [5.783, 4.693, 5.949], [9.318, 7.638, 8.636], [0.791, 5.776, 12.524], [0.267, 4.532, 11.624], [3.731, 9.583, 12.112], [3.481, 0.606, 11.698], [9.805, 0.803, 12.495], [8.778, 4.847, 6.466], [7.224, 0.108, 11.371], [7.301, 9.563, 7.006], [8.658, 9.953, 6.227], [0.642, 3.133, 12.36], [3.261, 7.005, 12.363], [10.303, 7.266, 7.391], [7.248, 2.493, 11.741], [10.142, 0.188, 8.322], [4.367, 7.405, 7.696], [8.187, 3.318, 10.667], [7.586, 9.566, 8.608], [0.325, 8.695, 6.738], [10.347, 1.604, 9.089], [0.586, 2.57, 6.463], [9.159, 4.397, 11.35], [6.732, 8.081, 6.603], [9.422, 9.573, 10.559], [4.423, 7.981, 10.233], [8.691, 9.358, 21.532], [5.192, 6.635, 21.731], [1.693, 8.109, 23.117], [10.257, 1.616, 16.02], [3.434, 1.713, 23.54], [10.439, 0.273, 22.01], [5.185, 4.106, 21.534], [10.439, 5.522, 22.017], [8.482, 4.179, 14.61], [5.194, 8.108, 23.121], [6.551, 7.131, 16.389], [2.036, 4.976, 17.603], [6.94, 0.271, 22.018], [1.63, 10.324, 17.645], [6.938, 1.711, 23.546], [6.82, 5.325, 19.946], [10.442, 9.404, 23.484], [1.69, 6.634, 21.729], [7.87, 6.587, 13.22], [10.398, 6.108, 17.768], [1.689, 1.385, 21.725], [6.232, 2.604, 18.915], [8.686, 2.858, 23.122], [1.875, 9.258, 19.262], [3.495, 3.008, 19.019], [3.397, 0.013, 19.919], [7.051, 1.232, 17.847], [3.739, 8.194, 18.994], [1.686, 2.857, 23.118], [6.945, 9.404, 23.494], [1.427, 7.466, 18.18], [2.511, 3.415, 15.835], [3.442, 6.965, 23.54], [8.601, 10.211, 17.782], [8.824, 2.283, 18.099], [5.139, 4.046, 19.474], [8.987, 3.177, 16.29], [3.392, 6.493, 18.076], [10.438, 1.71, 23.542], [3.44, 5.522, 22.016], [8.691, 6.635, 21.73], [10.374, 0.899, 17.911], [1.73, 3.857, 19.494], [8.689, 1.388, 21.728], [7.142, 6.338, 18.313], [6.637, 8.134, 19.155], [3.444, 9.407, 23.492], [10.443, 6.962, 23.545], [0.82, 2.263, 18.96], [8.491, 9.114, 19.43], [5.197, 9.355, 21.536], [5.19, 1.384, 21.732], [5.785, 5.416, 15.084], [8.693, 8.108, 23.118], [6.939, 5.52, 22.019], [0.186, 5.243, 19.598], [10.434, 10.034, 19.712], [3.439, 0.271, 22.015], [6.93, 4.153, 23.495], [1.696, 9.356, 21.531], [0.274, 4.342, 16.399], [5.186, 2.859, 23.12], [6.997, 0.076, 19.877], [7.083, 2.234, 16.096], [5.179, 9.588, 19.368], [8.68, 4.107, 21.537], [6.944, 6.961, 23.546], [1.686, 4.106, 21.535], [7.928, 5.973, 15.118], [10.432, 4.153, 23.491], [3.435, 4.156, 23.492], [5.379, 0.061, 17.671], [8.348, 5.056, 17.227], [1.637, 4.162, 16.498], [5.422, 6.469, 15.869], [9.008, 7.286, 18.712], [2.656, 7.84, 14.818], [4.791, 3.448, 16.019], [1.67, 1.529, 14.904], [10.43, 7.988, 14.542], [5.197, 5.451, 17.967], [3.428, 1.352, 17.502], [6.686, 2.781, 13.977], [4.122, 6.912, 16.159], [3.361, 5.441, 19.882], [9.524, 6.911, 15.997]]}, "structure_after_r2SCAN": {"cell_angstrom": [10.5, 10.5, 29.0], "elements": "O Si O O Si O O O Si O O O Si Si O O Si O O Si Si Si O O O O O O O Si Si O O Si O Si Si O Si O O O O O O O Si O O Si O Si O Si O Si O O O Si O O O Si O O Si Si O O O O O O Hf O O Hf O Hf O Hf O O Hf O O O O O O Hf O O Hf Hf O O Hf O Hf O O O O O O Hf Hf Hf O Hf O Hf Hf O Hf O O O O Hf O O O Hf Hf O O Hf O O O Hf O O Hf O O O Hf O O O O B B O Ag Ag Ag Ag O Ag Ag O O O", "tags": "11101001111001111000000001101101110011010000100011111010011010010000101122212222121121212211212111112211211111222112112211221221122212111222122111111111111111", "positions_angstrom": [[0.988, 8.281, 13.146], [8.723, 10.068, 11.934], [5.975, 6.183, 9.306], [5.727, 4.44, 7.542], [4.265, 8.086, 11.857], [9.86, 3.636, 6.142], [4.069, 10.345, 7.881], [7.626, 7.691, 10.682], [0.629, 1.512, 11.985], [6.89, 3.931, 9.918], [5.723, 8.023, 12.53], [3.89, 1.062, 5.538], [5.192, 7.603, 6.326], [6.243, 1.242, 11.123], [0.952, 4.692, 10.144], [3.229, 5.757, 9.35], [1.627, 6.03, 9.491], [2.062, 2.992, 5.891], [9.553, 6.292, 6.3], [6.739, 4.906, 8.699], [4.602, 10.347, 6.335], [10.162, 10.208, 6.768], [0.714, 2.523, 8.078], [4.682, 3.587, 5.454], [3.867, 2.398, 7.797], [8.322, 8.838, 12.929], [2.105, 1.02, 12.501], [0.279, 1.008, 5.971], [8.964, 2.313, 9.587], [8.456, 8.592, 9.607], [3.622, 2.554, 6.177], [1.371, 7.239, 10.569], [4.872, 1.296, 12.052], [7.306, 7.671, 12.296], [6.201, 0.14, 6.503], [4.479, 6.776, 9.17], [1.554, 7.11, 12.214], [0.695, 1.325, 10.402], [4.22, 1.172, 8.823], [3.231, 0.93, 10.088], [7.399, 4.626, 5.566], [4.439, 8.884, 5.628], [8.222, 4.952, 8.013], [5.248, 6.187, 5.531], [5.691, 1.313, 9.577], [1.017, 6.368, 8.007], [5.783, 4.693, 5.949], [9.318, 7.638, 8.636], [0.76, 5.688, 12.543], [0.232, 4.482, 11.597], [3.621, 9.548, 12.075], [3.43, 0.573, 11.66], [9.799, 0.675, 12.512], [8.778, 4.847, 6.466], [7.198, -0.021, 11.438], [7.301, 9.563, 7.006], [8.658, 9.953, 6.227], [0.563, 3.079, 12.336], [3.193, 7.01, 12.444], [10.303, 7.266, 7.391], [7.264, 2.384, 11.661], [10.142, 0.188, 8.322], [4.367, 7.405, 7.696], [8.155, 3.273, 10.642], [7.586, 9.566, 8.608], [0.325, 8.695, 6.738], [10.347, 1.604, 9.089], [0.586, 2.57, 6.463], [9.128, 4.372, 11.304], [6.732, 8.081, 6.603], [9.4, 9.506, 10.571], [4.388, 7.949, 10.256], [7.913, 8.175, 21.063], [4.414, 5.452, 21.262], [0.914, 6.926, 22.648], [9.446, 0.565, 15.542], [2.655, 0.53, 23.072], [9.66, -0.91, 21.542], [4.407, 2.922, 21.066], [9.66, 4.338, 21.549], [7.755, 3.39, 14.184], [4.416, 6.925, 22.653], [5.88, 6.163, 16.046], [1.293, 3.847, 17.091], [6.161, -0.912, 21.549], [0.811, 9.118, 17.121], [6.159, 0.528, 23.077], [6.039, 4.138, 19.475], [9.664, 8.221, 23.015], [0.911, 5.451, 21.26], [7.591, 6.306, 13.058], [9.64, 5.003, 17.333], [0.91, 0.202, 21.256], [5.4, 1.42, 18.376], [7.908, 1.674, 22.653], [1.089, 8.106, 18.83], [2.72, 1.865, 18.482], [2.614, -1.133, 19.43], [6.27, 0.114, 17.268], [2.974, 7.037, 18.58], [0.908, 1.674, 22.65], [6.167, 8.221, 23.026], [0.693, 6.334, 17.772], [1.566, 2.189, 15.337], [2.663, 5.782, 23.072], [7.814, 9.106, 17.296], [8.02, 1.21, 17.588], [4.376, 2.887, 19.006], [8.158, 2.142, 15.759], [2.648, 5.366, 17.597], [9.66, 0.527, 23.073], [2.661, 4.339, 21.547], [7.912, 5.452, 21.261], [9.544, -0.169, 17.405], [0.969, 2.724, 19.019], [7.91, 0.205, 21.26], [6.384, 5.23, 17.901], [5.872, 6.992, 18.769], [2.666, 8.224, 23.024], [9.665, 5.779, 23.076], [0.062, 1.134, 18.456], [7.718, 8.015, 18.966], [4.419, 8.172, 21.067], [4.411, 0.201, 21.263], [5.13, 4.843, 14.357], [7.914, 6.925, 22.65], [6.16, 4.337, 21.55], [-0.569, 4.093, 19.146], [9.662, 8.931, 19.241], [2.66, -0.912, 21.546], [6.151, 2.97, 23.027], [0.917, 8.173, 21.063], [-0.551, 3.266, 15.983], [4.408, 1.676, 22.652], [6.214, -1.054, 19.398], [6.335, 1.158, 15.554], [4.42, 8.443, 18.908], [7.902, 2.924, 21.069], [6.165, 5.778, 23.078], [0.908, 2.923, 21.066], [7.352, 5.213, 14.72], [9.653, 2.97, 23.023], [2.656, 2.973, 23.024], [4.618, -1.144, 17.15], [7.619, 4.069, 16.744], [0.795, 3.014, 16.029], [4.743, 5.66, 15.37], [8.244, 6.181, 18.289], [2.194, 8.017, 15.425], [3.688, 2.47, 15.914], [0.971, -0.023, 14.667], [10.07, 7.426, 14.526], [4.449, 4.27, 17.458], [2.686, 0.118, 17.048], [5.478, 2.666, 13.911], [3.458, 6.002, 15.788], [2.612, 4.279, 19.396], [9.011, 5.981, 15.597]]}, "run_times": ["melt and quench of 2 cells with the learned potential PET-MAD, 64 runs (158 atoms): 3,214 to 6,331 s each on 4 vCPUs (AMD EPYC, Intel Xeon).", "r²SCAN relaxation, 126 runs (158 atoms): 135 to 856 s each on 16 vCPUs (AMD EPYC, Intel Xeon).", "HSE06 single point, 4 runs (158 atoms): 378 to 540 s each on 16 vCPUs (AMD EPYC)."]}